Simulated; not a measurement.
{"formula": "MgZn2MnS4", "space_group": "I-42m", "property": "dielectric response", "method": {"name": "r²SCAN finite displacements for the vibrations and the Born charges, by forces and Berry phases, and HSE06 perturbation theory for the electronic permittivity, at 0 K, in its magnetic order and averaged over that order's domains", "program": "dft", "known_error": "In our tests of this method on magnetic insulators in which HSE06 gave a value, most of them with a U, the electronic permittivity was typically 5% from the measured one (12 crystals, whose mean errors reached 10%), and the static one typically 7% (15, many measured at room temperature, whose mean errors reached 21%)."}, "notes": ["The indices and the reflectance, at normal incidence, hold well below the gap and above the vibrations, and the polarisability is by Clausius and Mossotti's relation. A single permittivity is a mean over directions, and the single index and the reflectance follow from the mean electronic permittivity. The principal indices are listed lowest first, and the birefringence is their spread.", "Tensors have x along a and y in the plane of a and b, and a Born tensor is that of the atom at its site's listed position, with a row for each direction of the field.", "The listed frequencies are harmonic, at Γ and transverse, with each degenerate set given once. Stability away from Γ wasn't calculated.", "The static permittivity is for a cell that keeps its shape, so it leaves out any part from a piezoelectric strain.", "The remaining notes are on the crystal's structure and ground state.", "r²SCAN can choose the wrong magnetic order, or give one to a crystal that really has none."], "caution": "Some of these results are doubtful; see the notes after them.", "structure": {"cell": {"a": 5.488, "c": 11.092}, "sites": [["Mg", "2a", 0, 0, 0], ["Zn", "4d", 0, 0.5, 0.25], ["Mn", "2b", 0, 0, 0.5], ["S", "8i", 0.2477, 0.2477, 0.3694]], "relaxed_in": "r²SCAN", "starting_structure": "a calculated one from the Alexandria database"}, "values": {"static_permittivity": 7.63, "electronic_permittivity": 4.71, "ionic_permittivity": 2.92, "refractive_index": 2.17, "principal_refractive_indices": [2.169, 2.169, 2.174], "birefringence": 0.005, "reflectance_below_the_gap": 0.136, "electronic_polarisability_Å3_per_formula_unit": 22.1, "static_permittivity_tensor": [[7.65, 0, 0], [0, 7.65, 0], [0, 0, 7.6]], "electronic_permittivity_tensor": [[4.71, 0, 0], [0, 4.71, 0], [0, 0, 4.73]], "born_charges_e": [{"site": "Mg", "mean": 1.95, "tensor": [[1.94, 0, 0], [0, 1.94, 0], [0, 0, 1.98]]}, {"site": "Zn", "mean": 2.01, "tensor": [[2.08, 0.12, 0], [-0.12, 2.08, 0], [0, 0, 1.89]]}, {"site": "Mn", "mean": 1.82, "tensor": [[1.67, 0, 0], [0, 1.67, 0], [0, 0, 2.12]]}, {"site": "S", "mean": -1.95, "tensor": [[-1.94, 0.12, 0.08], [0.12, -1.94, 0.08], [0.09, 0.09, -1.97]]}], "infrared_active_frequencies_cm-1": [96, 128, 129, 215, 231, 271, 301, 303, 346, 360], "permittivity_that_each_adds": [0.05, 0.02, 0.0, 0.05, 0.24, 1.36, 0.61, 0.11, 0.38, 0.11], "other_optical_frequencies_cm-1": [98, 279, 291, 306, 310], "highest_polar_longitudinal_frequency_cm-1": 393}, "ground_state": {"method": "r²SCAN", "program": "dft", "energy_above_hull_meV_per_atom": 30, "magnetic_order": "antiferromagnetic"}, "notes_on_the_results": {"notes": ["Those differ slightly, which adds to the error of any difference between the runs, and can by itself fail a check.", "Perturbation theory here doesn't take r²SCAN with spin, so the electronic permittivity is HSE06's, on the same structure. The field's k-mesh was a little too coarse. So HSE06's response is corrected by half of the change that PBEsol+U shows from that mesh to a converged one, since HSE06's electronic permittivity changed by about that share in our tests. Uncorrected, the mean electronic permittivity is 4.67.", "Of the 2.92 that the ions add to the mean permittivity, 1.36 comes from the vibration at 271 cm⁻¹ (kinetic energy 73% S and 23% Zn), 0.61 from that at 301 cm⁻¹ (58% S, 29% Mn and 12% Mg) and 0.38 from that at 346 cm⁻¹ (54% Mg and 46% S). The lowest vibration that adds 0.1 or more is at 231 cm⁻¹ (58% Zn, 24% S and 12% Mg), and adds 0.24. The polar vibrations' mean frequency, weighted by what each adds and taken over inverse squares, is 282 cm⁻¹. That leaves out those under 215 cm⁻¹, which together add only 0.06.", "The lowest optical vibration's kinetic energy is 37% Zn, 34% Mn and 23% S, and the highest one's 51% S and 48% Mg.", "For comparison, the crystal was relaxed again and calculated wholly in PBEsol, with a U of 3.9 eV on Mn. Its volume there is 0.6% smaller. Its gap on the k-mesh is then 2.26 eV. That gives a mean electronic permittivity of 5.39 and a static one of 8.18, with the lowest vibration at 90 cm⁻¹. That relaxation, and any run in PBEsol with phonons or Berry phases, count in this record's times, but not in its values.", "The remaining notes are on the crystal's structure and ground state.", "Without a U, the gap in r²SCAN of a compound with moments on an open d shell can be several times too narrow."]}, "run_times": {"this_property": ["r²SCAN finite-difference Γ-point phonons with their ground state (16 atoms, 64 k-points, spin-polarised): 9.2 min on 16 vCPUs (Intel Xeon).", "r²SCAN single point with Berry-phase polarisation, 25 runs (16 atoms, 6×6×6 k-mesh, spin-polarised): 11 s to 1.7 min each on 16 vCPUs, summing to 24 min.", "HSE06 single point (16 atoms, 25 k-points, spin-polarised): 18 s on 16 vCPUs (AMD EPYC).", "HSE06 DFPT permittivity and Born charges with their ground state (16 atoms, 25 k-points, spin-polarised): 21 min on 32 vCPUs (Intel Xeon).", "PBEsol+U single point (16 atoms, 30 k-points, spin-polarised): 25 s on 4 vCPUs (Intel Xeon).", "PBEsol+U single point, 2 runs (16 atoms, 120 k-points, spin-polarised): 14 to 21 s each on 16 vCPUs (Intel Xeon).", "PBEsol+U single point with band energies, 7 runs (16 atoms, 120 k-points, spin-polarised): from 13 s (bands at 16 k-points) to 49 s (bands at 77 k-points) on 16 vCPUs (Intel Xeon), summing to 2.9 min.", "PBEsol+U DFPT permittivity and Born charges with their ground state (16 atoms, 25 k-points, spin-polarised): 2.9 min on 16 vCPUs (Intel Xeon).", "PBEsol+U DFPT permittivity and Born charges with their ground state (16 atoms, 64 k-points, further k-points of its own for the field's response, spin-polarised): 66 s on 16 vCPUs (AMD EPYC).", "PBEsol+U relaxation (16 atoms, 30 k-points, spin-polarised, 5 steps): 13 s on 16 vCPUs (AMD EPYC).", "PBEsol+U DFPT Γ-point phonons, permittivity and Born charges with their ground state (16 atoms, 64 k-points, further k-points of its own for the field's response, spin-polarised): 2.3 min on 16 vCPUs (Intel Xeon).", "Together these used 23 vCPU-hours."]}}